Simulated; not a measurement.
{"formula": "Y4Sn3", "space_group": "I-43d", "property": "relaxed structure and formation energy", "method": {"name": "r²SCAN", "program": "dft", "known_error": "On alloys and other crystals with few anions or none in our tests, it missed measured formation enthalpies by 0.05 eV per atom and volumes by 1.5% on average. Its competing phases and elements may have used any of our builds. Put on one zero, their energies agreed within 0.13 meV per atom in nine of ten, but about one magnetic run in fifty ended in another state."}, "notes": ["A learned potential took the relaxation's first steps, and DFT finished it. No distortion of lower symmetry was looked for, except any that an order of spins or orbitals brings, so the crystal may be unstable against one.", "The values with spin–orbit coupling rest on a further run, with no atom moved. All the others leave it out.", "The hull is built from a list of measured and predicted phases of these elements, in the same method. Most of those were relaxed by a learned potential and then loosely by DFT, which in a few left the potential's cell as it was.", "In our tests the cohesive energies of 22 transition metals missed by 0.4 eV per atom on average, and a compound carries its elements' errors in proportion.", "The formation energy is relative to hcp Y (ferromagnetic in r²SCAN, unlike the real metal; the moments lower that metal by about 40 meV per Y atom) and grey Sn.", "Our list of phases has no other structure of this formula, so none was compared.", "r²SCAN puts grey tin, the reference for Sn, about 0.1 eV per atom too far below white tin, the metal (against the real difference in Mehl et al., arXiv:2010.07168). So a metal's formation energy can be about 0.1 eV too high for each Sn atom, as our fit to measured intermetallics also finds, with a wide scatter. That changes its energy above the hull only where elemental Sn is a competing phase."], "caution": "Some of these results are doubtful; see the notes after them.", "values": {"formation_energy_eV_per_atom": -0.887, "energy_above_hull_meV_per_atom": 0, "cohesive_energy_eV_per_atom": 4.64, "band_gap_eV": 0.0, "states_at_fermi_level_per_eV_per_atom": 0.1, "unenhanced_sommerfeld_coefficient_mJ_per_K2_per_mol_of_atoms": 0.23, "density_g_per_cm3": 5.88, "volume_Å3_per_atom": 28.73, "magnetic_order": "none", "formation_energy_with_spin_orbit_eV_per_atom": -0.89, "band_gap_with_spin_orbit_eV": 0.0, "states_at_fermi_level_with_spin_orbit_per_eV_per_atom": 0.1, "dimensions_of_bonding": 3, "is_polar": false, "nearest_neighbours_Å": {"Y–Sn": 3.09}, "neighbours": {"Y": "6 Sn (3 at 3.09 and 3 at 3.36 Å) and 3 Y at 3.59 Å", "Sn": "8 Y (4 at 3.09 and 4 at 3.36 Å)"}, "lowest_mixture_of_other_formulas": [{"formula": "Y5Sn4", "space_group": "Pnma", "share_of_atoms": 0.771, "formation_energy_eV_per_atom": -0.891, "structure_is_from": "the Materials Project"}, {"formula": "Y5Sn3", "space_group": "P6_3/mcm", "share_of_atoms": 0.229, "formation_energy_eV_per_atom": -0.866, "structure_is_from": "the Materials Project"}], "energy_above_that_mixture_meV_per_atom": -2}, "structure": {"cell": {"a": 9.3}, "sites": [["Y", "16c", 0.0699, 0.0699, 0.0699], ["Sn", "12a", 0.375, 0, 0.25]], "relaxed_in": "r²SCAN", "before_relaxation": {"source": "a calculated one from the Open Quantum Materials Database", "space_group": "I-43d", "cell": {"a": 9.29}, "sites": [["Y", "16c", 0.0703, 0.0703, 0.0703], ["Sn", "12a", 0.375, 0, 0.25]]}}, "notes_on_the_results": {"notes": ["The states at the Fermi level are averaged over about 0.1 eV. Its bands overlap so little that this average may be what gives it most of them, so they and the Sommerfeld coefficient are only rough.", "The relaxed crystal is itself among the listed phases, one built by analogy with a form of Sm₄Sn₃.", "No lower state came from starting with parallel spins.", "It has no gap, as the valence and conduction bands overlap, by at least 0.20 eV.", "With spin–orbit coupling it has no gap, as the valence and conduction bands overlap by at least 0.17 eV. Without it there is none, as they overlap by at least 0.20 eV. The two overlaps come from different k-points, so a change in them needn't all be the coupling's.", "Its bands, in r²SCAN, touch or overlap only slightly, and that functional can close a real gap."]}, "run_times": {"relaxation_and_ground_state": ["The learned potential PET-MAD, first guess at the structure, which DFT may not use (14 atoms): 8 s on 4 vCPUs (Intel Xeon).", "r²SCAN single point, 5 runs (14 atoms): from 9 s (5×5×5 k-mesh, light settings) to 23 s (3×3×3 k-mesh, spin-polarised) on 4 vCPUs (AMD EPYC), summing to 87 s.", "r²SCAN relaxation (14 atoms, 5×5×5 k-mesh, 2 steps): 7 s on 16 vCPUs (AMD EPYC).", "r²SCAN single point with band energies, 4 runs (14 atoms, 5×5×5 k-mesh): from 15 s (bands at 9 k-points) to 28 s (bands at 29 k-points) on 4 vCPUs (AMD EPYC), summing to 77 s.", "r²SCAN single point with band energies, 2 runs (14 atoms, 5×5×5 k-mesh, bands at 97 k-points): 21 to 32 s each on 16 vCPUs (AMD EPYC).", "r²SCAN single point with density of states (14 atoms, 4×4×4 k-mesh, 8×8×8 k-mesh for the density of states): 21 s on 4 vCPUs (AMD EPYC).", "r²SCAN+SOC single point with density of states (14 atoms, 4×4×4 k-mesh, 8×8×8 k-mesh for the density of states): 26 s on 16 vCPUs (AMD EPYC).", "r²SCAN+SOC single point with band energies (14 atoms, 4×4×4 k-mesh, bands at 9 k-points): 19 s on 16 vCPUs (AMD EPYC).", "Together these used 41 vCPU-minutes."]}}